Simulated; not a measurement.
{"formula": "La2AlGe2", "space_group": "C2/c", "property": "magnetic moments under pressure", "method": {"name": "r²SCAN, from cells of slightly less and more volume with the shape and atoms relaxed, at 0 K", "program": "dft", "known_error": "In our tests of r²SCAN on three strongly magnetic metals, the net moment's fall with pressure was within 12% of the measured one in two of them, but three times too small in YFe₂, and in 29 crystals whose d ln m/d ln V was 1 or more, another meta-GGA found no magnetic order in half, and typically differed by a factor of two in the rest."}, "caution": "The crystal's structure or ground state is in some doubt; see the notes after the results.", "structure": {"cell": {"a": 10.604, "b": 5.965, "c": 8.025, "beta": 104.54}, "sites": [["La", "8f", 0.1468, 0.1268, 0.1472], ["Al", "4e", 0, 0.6448, 0.25], ["Ge", "8f", 0.1329, 0.3733, 0.4975]], "relaxed_in": "r²SCAN", "starting_structure": "a calculated one, made by putting other elements into a structure from the Materials Project or the Crystallography Open Database and relaxing it with the learned potential PET-OMat"}, "values": {"log_moment_slope_with_log_volume": 1.01, "hydrostatic_bulk_modulus_GPa": 69.7}, "ground_state": {"method": "r²SCAN", "program": "dft", "energy_above_hull_meV_per_atom": 58, "magnetic_order": "ferromagnetic"}, "notes_on_the_results": {"notes": ["With 2% less and more volume (steps of 0.02 in ln V), and the shape and atoms relaxed, in the same magnetic order, the pressure changes by +1.45 and −1.34 GPa, which is a bulk modulus of 69.7 GPa. Each 1% of volume changes a by 0.44%, b by 0.27% and c by 0.31%, and the angles too.", "The integral of the spin density's size, which is 0.15 μB per atom, changes by −2.33% when squeezed and by +1.72% when stretched, so d ln m/d ln V is 1.01. The net moment changes by −0.012 and +0.008 μB per formula unit.", "The remaining notes are on the crystal's structure and ground state.", "Learned potentials relaxed some other structures of this formula and put them higher, and DFT didn't calculate them, so one may still be lower.", "DFT often gives a metal weak moments that the real one lacks, so this one's may not be real."]}, "run_times": {"this_property": ["r²SCAN relaxation in a fixed cell, 7 runs (10 atoms, 400 k-points, spin-polarised): from 75 s (1 step) to 2.2 min (3 steps) on 16 vCPUs (Intel Xeon), summing to 12 min."]}}